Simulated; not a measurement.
{"material": "amorphous Ge₃₇S₅₀Se₁₃", "family": "selector and phase-change alloys", "design": {"base": "S", "second": "Ge", "second_percent": 37, "third": "Se", "third_percent": 13, "fourth": null, "fourth_percent": 0}, "nominal_atomic_percent": {"Ge": 37.0, "S": 50.0, "Se": 13.0}, "method": "One cell of this glass, which learned potentials quenched from the melt and DFT then relaxed. One cell's values scatter about the glass's. The melts were cooled under a load, which was chosen to bring six trial glasses near their measured densities. So fast a quench leaves more disorder than a real glass has, and the composition may really crystallise or unmix. VASP then calculated the cells in r²SCAN+rVV10 at one k-point, without spin. A cell counts as relaxed if no force is over 0.15 eV/Å. A learned potential proposes how the ions follow a strain or a field, and directions in which it slides are pinned. That can leave one cell's modulus a fifth too high. The moduli are Voigt's averages, an upper bound. Neighbours are counted within 0.4 Å of the sum of their covalent radii but not across four-membered rings, and their means are over the atoms. The mean bond length averages each kind of bond's median. The formation energy is from the elements' crystals and molecules, whose runs had their own cutoff and k-meshes, with no correction. The electrons' responses are plain r²SCAN's. The spectrum is of independent electrons on a finer mesh, with the empty bands raised by HSE06's shift. Tauc's line is fitted where α is 100,000 to 400,000 per cm. The index is at 1550 nm, from that spectrum alone. The index leaves out the defects' absorption, below the Tauc gap or under 0.25 eV in r²SCAN. A nearly gapless cell's index can be a fifth from the others'.", "check_against_measurements": {"summary": "Against measurements on chalcogenide films and glasses, this method's mean error, and its root-mean-square error in a change, were: density 3% low and 4% (32 cases, and 1 with no value); Young's modulus 14% low and 20% (32 cases); index 7% high and 11% (18 cases); dielectric constant κ 4% high and 24% (8 cases, and 2 with no value); Tauc gap 22% low and 29% (27 cases). Over amorphous materials of all sorts, they were 1% high and 2% for 50 bond lengths, and 1% high and 13% for 53 coordination numbers. Between like materials the Tauc gap did no better than predicting no change. There were too few cases to judge dielectric constant κ. No formation energy or thermal conductivity was compared.", "properties": {"density": {"bar": "met", "least_change_taken_as_resolved": "10%"}, "Young's modulus": {"bar": "missed, with an error in a change of 20%, against a bar of 13% and 44% for predicting no change", "least_change_taken_as_resolved": "22%"}, "refractive index": {"bar": "missed, with an error in a change of 11%, against a bar of 3.5% and 22% for predicting no change", "least_change_taken_as_resolved": "13%"}, "mean bond length": {"bar": "missed, with an error in a change of 2.7% among films, against a bar of 2% and 22% for predicting no change", "least_change_taken_as_resolved": "4%"}, "mean coordination number": {"bar": "missed, with an error in a change of 13% (15% among films), against a bar of 10% and 69% for predicting no change", "least_change_taken_as_resolved": "17%"}}, "failed": {"Tauc gap, between like materials": "an error in a change of 29%, against a bar of 9% and 24% for predicting no change"}}, "atoms_in_the_cell": {"Ge": 37, "S": 50, "Se": 13}, "density_g_per_cm3": 3.343, "youngs_modulus_gpa": 19.139, "mean_coordination": 2.68, "mean_bond_length_angstrom": 2.276, "formation_energy_ev_per_atom": -0.247, "bulk_modulus_gpa": 15.415, "shear_modulus_gpa": 7.401, "failures": [], "structure_from_the_learned_potential": {"cubic_cell_side_angstrom": 13.797, "positions_angstrom": {"Ge": [[11.12, 11.472, 1.772], [10.083, 2.288, 6.801], [7.003, 5.528, 3.358], [9.376, 12.238, 7.541], [0.252, 6.655, 13.134], [2.797, 11.615, 4.978], [9.044, 12.46, 11.027], [6.652, 9.043, 8.696], [12.333, 1.391, 11.032], [6.643, 11.714, 13.233], [7.799, 10.525, 2.395], [1.87, 2.86, 1.536], [7.119, 3.137, 8.151], [8.642, 2.508, 3.284], [0.042, 3.623, 8.964], [2.088, 6.29, 10.831], [7.916, 4.229, 0.31], [3.144, 13.161, 7.481], [9.222, 8.282, 8.379], [4.398, 10.854, 2.057], [13.018, 0.893, 0.6], [11.14, 9.613, 5.542], [3.494, 2.429, 6.325], [0.2, 5.036, 6.03], [3.84, 11.992, 11.106], [7.914, 8.39, 5.246], [10.539, 13.271, 4.953], [11.866, 11.227, 12.047], [4.206, 8.666, 12.981], [0.114, 5.934, 2.707], [4.914, 5.805, 8.881], [5.428, 2.636, 2.135], [1.812, 0.932, 12.262], [7.652, 4.514, 10.616], [1.192, 8.259, 5.166], [12.921, 7.6, 8.969], [0.966, 9.565, 11.326]], "S": [[5.08, 4.43, 3.369], [4.04, 8.756, 1.47], [11.203, 13.215, 10.752], [7.98, 13.44, 12.715], [6.991, 9.926, 6.548], [11.068, 13.786, 7.163], [8.982, 12.37, 2.309], [5.988, 3.109, 0.007], [8.582, 4.402, 4.474], [5.339, 4.199, 7.255], [13.786, 2.012, 2.366], [1.313, 12.755, 6.214], [10.728, 7.365, 9.729], [5.962, 10.792, 3.62], [3.506, 1.524, 2.3], [6.691, 2.527, 10.262], [7.646, 6.197, 1.326], [0.622, 0.879, 10.36], [4.973, 12.513, 0.656], [13.749, 5.686, 11.133], [12.353, 2.466, 12.938], [0.573, 8.119, 3.006], [2.016, 6.295, 5.875], [2.093, 4.896, 2.468], [2.481, 11.785, 2.795], [12.654, 5.409, 7.758], [3.057, 9.451, 5.517], [9.015, 8.924, 3.352], [0.84, 13.33, 13.673], [9.723, 10.416, 11.288], [10.492, 1.644, 4.293], [3.891, 0.354, 11.652], [8.611, 12.301, 5.445], [13.55, 8.791, 13.07], [2.287, 8.318, 9.982], [5.838, 11.023, 11.267], [7.482, 9.839, 0.28], [8.578, 4.781, 8.596], [10.555, 10.364, 7.886], [9.096, 4.693, 12.254], [11.147, 13.653, 0.906], [3.468, 1.341, 8.361], [6.823, 1.235, 3.211], [4.977, 7.633, 7.744], [2.092, 3.004, 13.087], [2.963, 4.822, 9.468], [7.825, 1.601, 6.781], [6.206, 7.113, 4.651], [7.94, 12.837, 9.108], [9.663, 7.391, 6.256]], "Se": [[13.355, 9.128, 6.669], [2.695, 6.401, 13.161], [6.081, 6.235, 10.918], [3.163, 11.307, 8.977], [12.249, 12.024, 4.054], [2.545, 10.734, 12.734], [4.723, 12.758, 5.78], [11.483, 2.86, 9.473], [12.405, 5.161, 4.31], [0.85, 2.817, 6.504], [13.299, 10.726, 10.014], [12.56, 5.639, 0.8], [9.596, 2.857, 1.188]]}}, "structure_relaxed_by_dft": {"cubic_cell_side_angstrom": 13.823, "positions_angstrom": {"Ge": [[11.139, 11.521, 1.799], [10.118, 2.26, 6.807], [6.967, 5.564, 3.322], [9.499, 12.17, 7.574], [0.209, 6.482, 13.458], [2.881, 11.597, 4.972], [9.139, 12.474, 11.06], [6.758, 9.004, 8.738], [12.327, 1.424, 11.068], [6.682, 11.739, 13.218], [7.839, 10.495, 2.401], [1.751, 3.032, 1.477], [7.146, 3.109, 8.124], [8.549, 2.465, 3.257], [0.01, 3.768, 9.139], [2.132, 6.374, 10.902], [7.877, 4.216, 0.285], [3.218, 13.17, 7.495], [9.322, 8.227, 8.406], [4.459, 10.804, 2.049], [13.013, 0.925, 0.605], [11.378, 9.574, 5.596], [3.574, 2.447, 6.326], [0.261, 5.051, 6.06], [3.792, 12.024, 11.171], [8.057, 8.371, 5.263], [10.575, 13.275, 4.955], [11.974, 11.2, 12.12], [4.396, 8.701, 12.971], [13.515, 5.978, 2.677], [4.908, 5.803, 8.902], [5.329, 2.731, 2.099], [1.782, 0.98, 12.298], [7.744, 4.49, 10.585], [1.17, 8.298, 5.126], [12.904, 7.445, 9.29], [0.941, 9.541, 11.346]], "S": [[4.979, 4.571, 3.277], [4.017, 8.736, 1.451], [11.274, 13.249, 10.757], [8.053, 13.46, 12.738], [7.14, 9.908, 6.602], [11.151, 13.773, 7.153], [8.976, 12.378, 2.358], [5.909, 3.167, 13.789], [8.51, 4.368, 4.429], [5.358, 4.212, 7.253], [13.746, 2.105, 2.347], [1.393, 12.744, 6.206], [10.633, 7.201, 9.889], [6.013, 10.73, 3.646], [3.381, 1.669, 2.264], [6.777, 2.495, 10.243], [7.663, 6.203, 1.295], [0.596, 0.907, 10.396], [5.045, 12.508, 0.678], [13.769, 5.734, 11.099], [12.321, 2.499, 12.982], [0.262, 8.161, 3.078], [2.042, 6.332, 5.798], [1.798, 5.132, 2.258], [2.603, 11.873, 2.792], [12.698, 5.443, 7.797], [3.126, 9.406, 5.375], [9.105, 8.901, 3.327], [0.815, 13.388, 13.711], [9.779, 10.414, 11.318], [10.42, 1.62, 4.286], [3.857, 0.37, 11.72], [8.701, 12.221, 5.483], [13.431, 8.717, 12.906], [2.202, 8.356, 9.899], [5.867, 11.196, 11.198], [7.542, 9.859, 0.262], [8.639, 4.745, 8.535], [10.697, 10.302, 7.944], [9.133, 4.652, 12.285], [11.139, 13.727, 0.971], [3.558, 1.319, 8.376], [6.657, 1.29, 3.238], [5.073, 7.635, 7.756], [2.011, 3.093, 13.05], [2.923, 4.906, 9.423], [7.855, 1.56, 6.77], [6.291, 7.138, 4.7], [8.042, 12.802, 9.114], [9.786, 7.331, 6.283]], "Se": [[13.537, 9.168, 6.757], [3.181, 6.47, 12.982], [6.158, 6.175, 10.903], [3.126, 11.353, 9.021], [12.327, 12.063, 4.079], [2.535, 10.712, 12.753], [4.825, 12.684, 5.835], [11.466, 2.923, 9.542], [12.352, 5.05, 4.469], [1.017, 2.884, 6.581], [13.407, 10.909, 10.09], [11.926, 6.069, 0.999], [9.481, 2.728, 1.139]]}}, "run_times": ["melt and quench on a learned NEP in LAMMPS, and an anneal on PET-MAD-S 1.6, 6 runs (100 atoms): 1,363 to 1,532 s each on 4 vCPUs (AMD EPYC).", "r²SCAN+rVV10 relaxation in VASP, 6 runs (100 atoms): 453 to 2,071 s each on 16 vCPUs (AMD EPYC).", "r²SCAN response to a field in VASP, 4 runs (100 atoms): 1,258 to 2,310 s each on 16 vCPUs (AMD EPYC, Intel Xeon).", "r²SCAN+rVV10 force constants in VASP, 4 runs (100 atoms): 515 to 964 s each on 16 vCPUs (AMD EPYC).", "r²SCAN+rVV10 elastic constants in VASP, 6 runs (100 atoms): 658 to 1,101 s each on 16 vCPUs (AMD EPYC, Intel Xeon).", "HSE06 levels in VASP, 4 runs (100 atoms): 191 to 275 s each on 16 vCPUs (AMD EPYC).", "r²SCAN optical spectrum in VASP, 4 runs (100 atoms): 461 to 947 s each on 16 vCPUs (AMD EPYC)."]}